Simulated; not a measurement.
{"formula": "SbN2F5", "space_group": "Immm", "property": "Seebeck coefficient against doping and temperature", "of": {"carriers": "holes"}, "method": {"name": "Boltzmann equation at a constant relaxation time, on r²SCAN's bands with spin–orbit coupling and without rVV10", "program": "The DFT code and BoltzTraP2 26.3.1", "known_error": "In our only tests with gaps over 1 eV in r²SCAN, on three oxides and TiCoSb, whose gaps reach 2.2 eV, it fell short of all 14 measured coefficients, typically by a third."}, "notes": ["BoltzTraP2 interpolated the bands from 132 k-points that symmetry leaves distinct, and misses further points near the edges by about 1 meV.", "Each mass is that of one parabolic band with as many holes and the same conductivity or Seebeck coefficient.", "While one sign of carrier conducts, the coefficient depends on how the relaxation time changes with energy, and not on its length. The second set of values has scattering in proportion to the density of states, which in doped crystals missed measurements by more, nearly always falling short, and sometimes had the wrong sign.", "Doping only moves the Fermi level in the static crystal's bands, which is crude at 10²¹ per cm³. Phonon drag and polarons are left out, and whether the crystal can be so doped or so heated isn't calculated.", "The remaining notes are on the crystal's structure and ground state.", "The gap of a halide in r²SCAN+rVV10 is typically 25 to 35% too narrow, by our tests."], "caution": "Some of these results are doubtful; see the notes after them.", "structure": {"cell": {"a": 4.052, "b": 7.412, "c": 8.667}, "sites": [["Sb", "2a", 0, 0, 0], ["N", "4h", 0, 0.0738, 0.5], ["F", "2b", 0, 0.5, 0.5], ["F", "8l", 0, 0.1759, 0.1521]], "relaxed_in": "r²SCAN+rVV10", "starting_structure": "a calculated one from the Alexandria database"}, "values": {"net_doping_per_cm3": [1e+18, 1e+19, 1e+20, 1e+21], "seebeck_coefficient_microvolt_per_K": {"300 K": [818, 619, 421, 222], "600 K": [862, 663, 465, 265], "900 K": [880, 682, 483, 283]}, "seebeck_coefficient_with_scattering_by_density_of_states_microvolt_per_K": {"300 K": [797, 598, 400, 204], "600 K": [890, 692, 493, 298], "900 K": [940, 742, 544, 347]}, "seebeck_coefficient_by_axis_microvolt_per_K": {"a": {"300 K": [804, 606, 408, 217], "600 K": [890, 692, 494, 297], "900 K": [915, 718, 520, 321]}, "b": {"300 K": [816, 618, 419, 219], "600 K": [856, 658, 459, 259], "900 K": [873, 674, 476, 276]}, "c": {"300 K": [847, 649, 451, 257], "600 K": [911, 713, 515, 316], "900 K": [923, 725, 526, 327]}}, "conductivity_over_relaxation_time_1e18_per_ohm_m_s": {"300 K": [0.0031, 0.031, 0.31, 2.9], "600 K": [0.0017, 0.017, 0.17, 1.7], "900 K": [0.0012, 0.012, 0.12, 1.1]}, "conductivity_over_relaxation_time_by_axis_1e18_per_ohm_m_s": {"a": {"300 K": [0.00029, 0.0029, 0.028, 0.25], "600 K": [0.00018, 0.0018, 0.018, 0.17], "900 K": [0.00014, 0.0014, 0.014, 0.14]}, "b": {"300 K": [0.0085, 0.085, 0.84, 8.0], "600 K": [0.0046, 0.046, 0.46, 4.4], "900 K": [0.0031, 0.031, 0.31, 2.9]}, "c": {"300 K": [0.00055, 0.0055, 0.054, 0.52], "600 K": [0.00044, 0.0044, 0.044, 0.43], "900 K": [0.00037, 0.0037, 0.037, 0.37]}}, "fermi_level_below_the_valence_band_top_eV": {"300 K": [-0.2, -0.14, -0.08, -0.02], "600 K": [-0.45, -0.33, -0.21, -0.09], "900 K": [-0.71, -0.53, -0.35, -0.17]}, "conductivity_mass_in_electron_masses": {"300 K": [9.1, 9.1, 9.1, 9.7], "600 K": [16, 16, 16, 17], "900 K": [24, 24, 24, 25]}, "seebeck_mass_in_electron_masses": {"300 K": [12, 12, 12, 12], "600 K": [8.7, 8.6, 8.6, 8.3], "900 K": [6.6, 6.6, 6.6, 6.4]}, "highest_power_factor_over_relaxation_time_1e10_W_per_m_K2_s": {"300 K": 14, "600 K": 12, "900 K": 9.2}, "doping_at_that_power_factor_per_cm3": {"300 K": 1e+21, "600 K": 1e+21, "900 K": 1e+21}, "seebeck_coefficient_at_that_power_factor_microvolt_per_K": {"300 K": 222, "600 K": 265, "900 K": 283}, "gap_of_these_bands_eV": 5.18}, "ground_state": {"method": "r²SCAN+rVV10", "program": "dft", "energy_above_hull_meV_per_atom": 21, "magnetic_order": "none"}, "notes_on_the_results": {"notes": ["The holes are so heavy that they may hop rather than move in bands, which the calculation assumes.", "The bands have a gap of 5.18 eV, against a gap of 5.17 eV without spin–orbit coupling.", "Within 0.3 eV of their top, the valence bands have maxima at the zone-boundary point k = (0, 0.5, 0.5) (one valley), at Γ (one valley, 0.06 eV lower) and at a point near k = (0.08, 0.35, 0.21) (2 valleys, 0.10 eV lower). Here k is in the reciprocal axes of the conventional cell. Valleys with a barrier of under 15 meV between them count as one.", "The values without an axis are for grains of all orientations side by side. It can conduct under 5% as well along a as it does at best, so the coefficient there is of little use.", "The highest power factor is sought among the dopings of 10¹⁷ to 10²¹ per cm³ that give the coefficient the carriers' own sign, and leave the Fermi level within 0.5 eV of the gap. At 300, 600 and 900 K it is still rising at one of those limits.", "The remaining notes are on the crystal's structure and ground state.", "The crystal's relaxation began in space group C2/m with 8 atoms in the primitive cell, and ended within 0.03 Å of the higher symmetry of space group Immm.", "Learned potentials relaxed some other structures of this formula and put them higher, and DFT didn't calculate them, so one may still be lower."]}, "run_times": {"this_property": ["r²SCAN single point, 2 runs (8 atoms): 7 s (81 k-points) and 12 s (375 k-points) on 4 vCPUs (AMD EPYC).", "r²SCAN single point with band energies, 2 runs (8 atoms, 81 k-points): 8 s (bands at 26 k-points) and 13 s (bands at 102 k-points) on 4 vCPUs (AMD EPYC).", "r²SCAN+SOC single point with band energies, 2 runs (8 atoms, 81 k-points): 9 s (bands at 72 k-points) and 9 s (bands at 100 k-points) on 16 vCPUs (AMD EPYC).", "BoltzTraP2, band interpolation and Boltzmann transport (8 atoms, 10 bands, 132 irreducible k-points): 6 s on 4 vCPUs (AMD EPYC).", "BoltzTraP2, band interpolation and search for valleys (8 atoms, 10 bands, 132 irreducible k-points): 2 s on 4 vCPUs (AMD EPYC).", "Together these used 8.0 vCPU-minutes."]}}